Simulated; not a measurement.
{"material": "amorphous Si₆₂Ca₃₈ oxynitride with 22% N", "family": "silicate glasses and oxynitrides", "design": {"base": "Si", "second": "Ca", "second_percent": 38, "third": null, "third_percent": 0, "fourth": null, "fourth_percent": 0, "nitrogen": 22}, "nominal_atomic_percent": {"Ca": 15.45, "N": 13.05, "O": 46.29, "Si": 25.21}, "method": "One cell of this glass, which learned potentials quenched from the melt and DFT then relaxed. One cell's values scatter about the glass's. Springs kept the hot anions from pairing. So fast a quench leaves more disorder than a real glass has, and the composition may really crystallise or unmix. VASP then calculated the cells in r²SCAN+rVV10 at one k-point, without spin. A learned potential proposes how the ions follow a strain or a field, and directions in which it slides are pinned. That can leave one cell's modulus a fifth too high. The moduli are Voigt's averages, an upper bound. Neighbours are counted within 1.32 times the cation's usual distance to its three nearest anions, and their means are over the cations. The mean bond length averages each kind of bond's median. The formation energy is from the elements' crystals and molecules, with no correction. The electrons' responses are plain r²SCAN's. The spectrum is of independent electrons on a finer mesh, with the empty bands raised by HSE06's shift. Tauc's line is fitted where α is 30,000 to 200,000 per cm, and no gap is given where it ends well below the cells' lowest transitions. The index is at 633 nm, from ε∞ in a finite field, with that spectrum's dispersion.", "check_against_measurements": {"summary": "Against measurements on dense films and bulk glasses of oxides and oxynitrides, this method's mean error, and its root-mean-square error in a change, were: density 1% low and 5% (45 cases); Young's modulus 18% low and 21% (29 cases); index 1% high and 3% (34 cases); dielectric constant κ 3% low and 37% (76 cases); Tauc gap 13% low and 23% (31 cases, and 1 with no value). Over amorphous materials of all sorts, they were 1% high and 2% for 50 bond lengths, and 1% high and 13% for 53 coordination numbers. No formation energy or thermal conductivity was compared.", "properties": {"density": {"bar": "met", "least_change_taken_as_resolved": "12%"}, "Young's modulus": {"bar": "missed, with an error in a change of 21% (23% among films), against a bar of 11% and 64% for predicting no change", "least_change_taken_as_resolved": "26%"}, "refractive index": {"bar": "missed, with an error in a change of 4.1% among films, against a bar of 3.5% and 19% for predicting no change", "least_change_taken_as_resolved": "7%"}, "dielectric constant κ": {"bar": "missed, with an error in a change of 37% (45% among films), against a bar of 15% and 90% for predicting no change", "least_change_taken_as_resolved": "45%"}, "Tauc gap": {"bar": "missed, with an error in a change of 23%, against a bar of 9% and 39% for predicting no change", "least_change_taken_as_resolved": "26%"}, "mean bond length": {"bar": "missed, with an error in a change of 2.7% among films, against a bar of 2% and 22% for predicting no change", "least_change_taken_as_resolved": "4%"}, "mean coordination number": {"bar": "missed, with an error in a change of 13% (15% among films), against a bar of 10% and 69% for predicting no change", "least_change_taken_as_resolved": "17%"}}}, "atoms_in_the_cell": {"Ca": 15, "N": 12, "O": 45, "Si": 24}, "density_g_per_cm3": 2.693, "youngs_modulus_gpa": 78.692, "mean_coordination": 4.692, "mean_bond_length_angstrom": 2.014, "formation_energy_ev_per_atom": -2.722, "static_dielectric_constant": 8.582, "refractive_index": 1.683, "tauc_gap_ev": 5.193, "bulk_modulus_gpa": 55.456, "shear_modulus_gpa": 31.14, "electronic_dielectric_constant": 2.775, "hse06_gap_between_levels_at_gamma_ev": 4.463, "failures": [], "structure_from_the_learned_potential": {"cubic_cell_side_angstrom": 11.048, "positions_angstrom": {"Ca": [[8.968, 2.884, 6.266], [0.369, 8.586, 10.119], [8.854, 10.048, 4.918], [10.849, 0.647, 8.128], [1.175, 3.624, 1.15], [6.989, 2.814, 8.87], [5.19, 9.947, 3.913], [4.554, 2.508, 0.23], [7.583, 5.394, 3.421], [0.324, 1.266, 4.368], [3.445, 9.231, 0.502], [4.171, 5.304, 3.01], [4.313, 1.446, 7.292], [6.837, 7.19, 6.304], [3.544, 6.069, 10.132]], "N": [[1.414, 8.52, 1.565], [9.933, 4.082, 2.438], [6.064, 6.833, 0.097], [9.248, 10.297, 9.198], [1.664, 10.539, 9.2], [1.102, 6.418, 10.85], [2.536, 1.636, 5.441], [4.542, 3.294, 4.358], [10.15, 9.276, 3.07], [2.803, 0.544, 0.609], [2.232, 2.452, 2.762], [2.717, 3.245, 7.687]], "O": [[9.723, 6.723, 2.115], [5.208, 9.034, 1.786], [10.305, 4.437, 10.899], [0.038, 10.553, 5.962], [7.236, 8.961, 10.314], [2.922, 8.226, 9.439], [5.32, 4.383, 1.405], [10.435, 5.731, 4.505], [1.517, 8.969, 4.36], [6.454, 10.687, 8.081], [5.496, 8.999, 6.026], [10.74, 7.946, 5.961], [5.896, 6.71, 2.854], [6.844, 0.248, 4.395], [8.384, 7.37, 4.653], [7.571, 6.596, 8.775], [9.599, 8.754, 0.386], [10.087, 6.41, 9.124], [0.811, 4.54, 8.889], [7.275, 3.041, 4.535], [6.564, 1.669, 10.77], [8.683, 4.144, 8.308], [6.005, 2.899, 6.801], [8.165, 9.254, 6.886], [5.629, 8.098, 8.512], [5.808, 4.429, 9.917], [7.283, 1.749, 2.283], [2.8, 3.926, 10.483], [7.81, 4.815, 0.801], [1.217, 2.032, 9.765], [9.169, 1.368, 4.313], [8.973, 2.41, 0.434], [3.284, 6.603, 1.285], [1.839, 8.845, 7.048], [7.699, 8.321, 2.005], [0.191, 2.522, 6.477], [3.807, 0.629, 3.258], [1.243, 10.954, 2.757], [8.267, 10.924, 0.715], [8.614, 0.957, 7.331], [6.213, 5.206, 5.331], [1.119, 5.747, 2.462], [9.064, 6.062, 6.7], [3.755, 1.396, 9.411], [3.999, 10.109, 7.824]], "Si": [[10.575, 5.557, 2.883], [6.241, 5.061, 0.277], [0.801, 9.138, 5.824], [9.325, 8.324, 1.991], [1.789, 2.661, 6.49], [9.193, 3.942, 0.938], [6.187, 7.763, 1.672], [2.613, 9.412, 8.377], [3.382, 2.152, 4.05], [0.778, 9.345, 2.89], [8.867, 5.718, 8.279], [1.686, 6.882, 1.313], [0.082, 5.488, 9.979], [5.862, 3.613, 5.343], [2.389, 0.79, 10.032], [1.976, 3.42, 9.176], [6.665, 7.594, 9.709], [2.487, 0.845, 2.196], [8.591, 9.811, 10.633], [9.695, 6.873, 5.42], [5.477, 9.467, 7.558], [7.626, 1.541, 3.858], [8.148, 10.522, 7.88], [7.725, 1.396, 0.767]]}}, "structure_relaxed_by_dft": {"cubic_cell_side_angstrom": 11.008, "positions_angstrom": {"Ca": [[8.924, 2.9, 6.255], [0.366, 8.564, 10.084], [8.79, 9.995, 4.902], [10.815, 0.656, 8.087], [1.179, 3.61, 1.123], [6.965, 2.763, 8.857], [5.15, 9.902, 3.903], [4.541, 2.497, 0.241], [7.545, 5.383, 3.41], [0.295, 1.259, 4.338], [3.444, 9.221, 0.471], [4.136, 5.282, 3.034], [4.316, 1.446, 7.229], [6.798, 7.16, 6.298], [3.545, 6.043, 10.085]], "N": [[1.424, 8.506, 1.541], [9.934, 4.032, 2.397], [6.045, 6.807, 0.117], [9.236, 10.273, 9.192], [1.662, 10.505, 9.155], [1.105, 6.396, 10.816], [2.504, 1.588, 5.409], [4.513, 3.277, 4.384], [10.118, 9.244, 3.071], [2.795, 0.575, 0.589], [2.234, 2.47, 2.751], [2.73, 3.244, 7.621]], "O": [[9.667, 6.679, 2.135], [5.178, 9.028, 1.77], [10.279, 4.387, 10.814], [0.02, 10.505, 5.928], [7.21, 8.937, 10.276], [2.916, 8.187, 9.392], [5.327, 4.355, 1.441], [10.376, 5.663, 4.497], [1.534, 8.942, 4.326], [6.439, 10.665, 8.07], [5.483, 8.98, 5.996], [10.718, 7.887, 5.927], [5.847, 6.699, 2.867], [6.781, 0.264, 4.404], [8.345, 7.349, 4.641], [7.526, 6.56, 8.753], [9.567, 8.69, 0.399], [10.049, 6.398, 9.093], [0.85, 4.56, 8.825], [7.245, 3.052, 4.522], [6.51, 1.607, 10.736], [8.649, 4.114, 8.314], [6.012, 2.895, 6.796], [8.15, 9.214, 6.892], [5.61, 8.075, 8.478], [5.773, 4.402, 9.896], [7.242, 1.761, 2.28], [2.807, 3.911, 10.437], [7.8, 4.804, 0.789], [1.215, 2.038, 9.698], [9.117, 1.356, 4.31], [8.914, 2.387, 0.397], [3.294, 6.575, 1.276], [1.842, 8.807, 7.002], [7.656, 8.304, 2.027], [0.182, 2.53, 6.433], [3.801, 0.63, 3.229], [1.221, 10.939, 2.726], [8.248, 10.866, 0.754], [8.59, 0.97, 7.322], [6.183, 5.207, 5.315], [1.128, 5.74, 2.473], [9.014, 6.022, 6.682], [3.755, 1.409, 9.351], [3.987, 10.09, 7.787]], "Si": [[10.543, 5.509, 2.872], [6.222, 5.041, 0.293], [0.798, 9.097, 5.784], [9.282, 8.283, 2.009], [1.784, 2.64, 6.449], [9.174, 3.91, 0.909], [6.147, 7.745, 1.68], [2.606, 9.377, 8.331], [3.365, 2.136, 4.042], [0.776, 9.323, 2.863], [8.825, 5.691, 8.264], [1.697, 6.862, 1.31], [0.097, 5.471, 9.93], [5.842, 3.616, 5.344], [2.386, 0.8, 9.972], [1.994, 3.418, 9.114], [6.632, 7.567, 9.686], [2.475, 0.863, 2.175], [8.572, 9.765, 10.616], [9.653, 6.826, 5.402], [5.468, 9.45, 7.531], [7.576, 1.549, 3.855], [8.134, 10.494, 7.878], [7.682, 1.368, 0.772]]}}, "run_times": ["melt and quench on the learned potential PET-MAD-S 1.6 (with VASP's single points, to correct its pressure), 6 runs (96 to 106 atoms): 5,236 to 7,865 s each on 4 vCPUs (AMD EPYC).", "r²SCAN+rVV10 relaxation in VASP, 6 runs (96 to 106 atoms): 223 to 555 s each on 16 vCPUs (AMD EPYC, Intel Xeon).", "r²SCAN response to a field in VASP, 4 runs (96 to 106 atoms): 896 to 1,855 s each on 16 vCPUs (AMD EPYC).", "r²SCAN+rVV10 force constants in VASP, 4 runs (96 to 106 atoms): 468 to 879 s each on 16 vCPUs (AMD EPYC, Intel Xeon).", "r²SCAN+rVV10 elastic constants in VASP, 6 runs (96 to 106 atoms): 672 to 1,406 s each on 16 vCPUs (AMD EPYC, Intel Xeon).", "HSE06 levels in VASP, 4 runs (96 to 106 atoms): 94 to 235 s each on 16 vCPUs (AMD EPYC).", "r²SCAN optical spectrum in VASP, 4 runs (96 to 106 atoms): 429 to 978 s each on 16 vCPUs (AMD EPYC, Intel Xeon).", "r²SCAN response to a field in VASP (again, by damped steps, as the Born charges had missed their sum rule) (96 atoms): 2,996 s on 16 vCPUs (AMD EPYC)."]}